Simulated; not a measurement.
{"formula": "LuZn3", "space_group": "Pnma", "property": "orbital make-up of the electronic states", "method": {"name": "r²SCAN, with Löwdin's projections of the states", "program": "our DFT code", "known_error": "In our tests on 61 crystals, our DFT code and VASP agreed within 0.05 eV on a centre and 1 point on a share nine times in ten, but another choice of orbitals often changes a share by 10 to 60% of itself, and typically moves a centre by 0.1 eV, or by 0.3 for an early metal's d and 0.7 for a metal's p."}, "notes": ["Our DFT code projects the states on free atoms' orbitals, made orthogonal by Löwdin's method, and our own script averages over energy, so counts and shares are approximate.", "A shell's centre is the mean energy of the middle 80% of its filled states, over all its element's atoms, and its marks are the means around their 10% and 90% points. Its count includes its share of the bonds, so a formally empty shell has one too.", "In our tests against measurement (in arXiv:1505.05245 and arXiv:2007.11150), r²SCAN put the d states of Zn and Cd 1.6 to 3.2 eV too high.", "Energies are from the Fermi level, and states are counted down to −12 eV, or −17 for Lu 5d and Zn 3d. A shell may have gaps between its marks, so its centre is a mean and needn't be a level. Weight in a distant band can pull a mark far out, and the centre too.", "Densities of states are of both spins, and are converged to about 5%, except beside narrow peaks and in dips. Those at the Fermi level are averaged over about 0.1 eV, so beside a steep edge they take in its tail.", "The rest of the states lies in shells that aren't named, such as most elements' outer s, or in no orbital, as between the atoms. Most metals' empty p shells aren't projected on, so their neighbours' counts and shares take in part of that weight.", "The d shell of Lu is wide enough to take in part of the neighbours' states, so its weight in the filled states and at the Fermi level can be too high.", "r²SCAN puts Lu's filled 4f levels too high, so their centre is too shallow.", "These states are calculated without spin–orbit coupling, which would split Lu 4f."], "values": {"filled_shells": {"Lu 5d": {"electrons_per_atom": 3.0, "centre_eV": -2.28, "lower_mark_eV": -6.6, "upper_mark_eV": -0.3}, "Lu 4f": {"electrons_per_atom": 14.0, "centre_eV": -5.02, "lower_mark_eV": -5.1, "upper_mark_eV": -5.0}, "Zn 3d": {"electrons_per_atom": 9.9, "centre_eV": -7.41, "lower_mark_eV": -7.9, "upper_mark_eV": -6.9}}, "states_at_the_fermi_level_per_eV_per_atom": 0.38, "mean_states_per_eV_per_atom_in_ranges_from_the_fermi_level": {"−1.5 to 0 eV": 0.49, "−0.3 to 0 eV": 0.45, "0 to 0.3 eV": 0.3, "0 to 1.5 eV": 0.31}, "shares_at_the_fermi_level_percent": {"Lu 5d": 58, "Zn 3d": 2, "the rest": 39}, "states_at_the_fermi_level_per_eV_per_atom_of_its_element": {"Lu 5d": 0.89, "Lu 4f": 0.001, "Zn 3d": 0.01}}, "structure": {"cell": {"a": 6.57, "b": 4.247, "c": 9.834}, "sites": [["Lu", "4c", 0.2215, 0.25, 0.1647], ["Zn", "4c", 0.0792, 0.25, 0.8533], ["Zn", "4c", 0.2812, 0.25, 0.4578], ["Zn", "4c", 0.4609, 0.25, 0.8964]], "relaxed_in": "r²SCAN", "starting_structure": "a calculated one from the Materials Project"}, "ground_state": {"method": "r²SCAN", "program": "our DFT code", "energy_above_hull_meV_per_atom": 0, "magnetic_order": "none"}, "notes_on_the_results": {"notes": ["Within 1.5 eV of the Fermi level the density of states, per eV and atom and averaged over about 0.1 eV, is highest (0.59) at −0.85 eV. It stays above half of that from −1.73 to +0.13 eV, which reaches beyond those 1.5 eV. Within 1.5 eV of the Fermi level it is lowest (0.24) at +0.60 eV."]}, "run_times": {"this_property": ["Our DFT code, r²SCAN single point with density of states (16 atoms, 216 k-points, 1,120-point k-mesh for the density of states): 65 s on 16 vCPUs (AMD EPYC)."]}}